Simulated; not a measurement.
{"formula": "Hf6Ni7Ga16", "space_group": "Fm-3m", "property": "optical response and colour of a metal", "method": {"name": "r²SCAN", "program": "dft", "known_error": "In our tests on 21 metals, its reflectance near 633 nm missed the measured one by 4 percentage points in the median, but by 19 to 28 in copper, TiN and AuAl₂, and in an earlier test by 38 in VN."}, "notes": ["The spectrum is that of independent particles, without local fields or spin–orbit coupling. The free electrons' damping isn't calculated, but taken as 0.1 eV. The transitions between bands are smeared by 0.1 eV, and their lifetimes, which would smooth peaks and dips, are left out.", "A reflectance is a flat surface's at normal incidence, and the colour is that of its mirror reflection in daylight. They and ε are means over polarisations. The film is free-standing and has that mean ε, and the sunlight is AM1.5G. The sphere is far smaller than the wavelength, and a value for a range is a mean over photon energy.", "The lowest plasmon is taken as the first energy at which ε₁ rises through zero with an ε₂ under 2, or under 5 if that zero is sharp. The strongest peak of energy loss can lie far higher. Over 8 eV ε₁ often grazes zero, so the plasmon can be many eV wide, and another zero could have counted. Its energy hasn't been tested against measurement."], "structure": {"cell": {"a": 11.946}, "sites": [["Hf", "24e", 0.308, 0, 0], ["Ni", "4a", 0, 0, 0], ["Ni", "24d", 0, 0.25, 0.25], ["Ga", "32f", 0.1205, 0.1205, 0.1205], ["Ga", "32f", 0.3378, 0.3378, 0.3378]], "relaxed_in": "r²SCAN", "starting_structure": "a calculated one from the Materials Project"}, "values": {"unscreened_plasma_energy_of_free_electrons_eV": 2.74, "lowest_plasmon_eV": 16.82, "interband_onset_eV": null, "reflectance_percent": {"450 nm": 55, "550 nm": 55, "633 nm": 56, "650 nm": 56}, "permittivity_at_633_nm": {"ε1": 3.8, "ε2": 26}, "interband_ε2": {"0.5 eV": 46, "0.75 eV": 29, "1 eV": 34, "1.25 eV": 32, "1.5 eV": 33, "2 eV": 26, "3 eV": 14, "5 eV": 13}, "colour_CIELAB": {"L*": 79, "a*": 0, "b*": 1, "C*": 1}, "sunlight_absorbed_by_an_opaque_piece_percent": 43, "daylight_through_a_10_nm_film_percent": 18, "absorption_of_a_small_sphere_in_water_um2_per_um3": {"400 to 700 nm": 13, "700 to 1350 nm": 3.9}, "mean_interband_ε2_from_800_to_2500_nm": 34}, "ground_state": {"method": "r²SCAN", "program": "dft", "energy_above_hull_meV_per_atom": 42, "magnetic_order": "none"}, "notes_on_the_results": {"notes": ["The mean ε₁ first rises through zero at 0.68 eV, but with an ε₂ of 34 that is too damped to count as a plasmon. The lowest zero that is sharp, or has little loss, is the plasmon at 16.82 eV.", "Up to 8 eV, the mean ε₂ of the transitions between bands has a local peak of 16 at 4.6 eV. It is already over 1 at 0.3 eV, the lowest energy that is looked at, so no onset is given. A clear window, in which it stays under 1 just above the plasmon, is looked for only where the plasmon lies under 5 eV.", "The absorption of a small sphere of it in water has no strong, clear peak between 0.5 and 5 eV, but rises to 40 μm² per μm³ by 5 eV. The sphere's plasmon needs ε₁ near −3.5 and a small ε₂."]}, "run_times": {"this_property": ["r²SCAN single point with independent-particle optics (29 atoms, 5×5×5 k-mesh, 441 bands, k·p interpolation between the k-points): 3.6 min on 4 vCPUs (AMD EPYC)."]}}